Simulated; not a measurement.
{"formula": "BaGdCuSeS2", "space_group": "Cmcm", "property": "magnetic ground state among collinear orders", "method": {"name": "r²SCAN+rVV10", "program": "dft", "known_error": "On compounds whose moments are Gd's in our tests, it told rightly whether a magnet has a net moment or is an antiferromagnet in 74 of 88, and gave a net moment to 14 of the 68 antiferromagnets. Its competing phases and elements may have used any of our builds. Put on one zero, their energies agreed within 0.13 meV per atom in nine of ten, but about one magnetic run in fifty ended in another state."}, "notes": ["The moments are spins alone, and a site's is that within a sphere whose radius is about 0.4 of its atom's shortest bond.", "The gap in r²SCAN+rVV10 is typically 20 to 30% too narrow, by our tests."], "caution": "Some of these results are doubtful; see the notes after them.", "values": {"magnetic_order": "antiferromagnetic", "kind_of_order_is_decided_in_this_method": true, "net_moment_μB_per_formula_unit": 0.0, "site_moments_μB": {"Gd": [6.96, -6.96]}, "list_of_orders": [{"order": "the ground state's order (spins opposed in all of the Gd–Gd pairs at 4.06 Å, all at 5.28 Å and half at 7.13 Å)", "energy_meV_per_magnetic_atom": -1.2}, {"order": "spins opposed in all of the Gd–Gd pairs at 4.06 Å, half at 5.28 Å and half at 7.13 Å", "energy_meV_per_magnetic_atom": -1.0}, {"order": "spins opposed in all of the Gd–Gd pairs at 4.06 Å, none at 5.28 Å and half at 7.13 Å", "energy_meV_per_magnetic_atom": -0.8}, {"order": "spins opposed in none of the Gd–Gd pairs at 4.06 Å, all at 5.28 Å and none at 7.13 Å", "energy_meV_per_magnetic_atom": -0.7}, {"order": "parallel spins", "energy_meV_per_magnetic_atom": 0}]}, "structure": {"cell": {"a": 4.064, "b": 13.668, "c": 10.553}, "sites": [["Ba", "4c", 0, 0.2447, 0.25], ["Gd", "4a", 0, 0, 0], ["Cu", "4c", 0, 0.5328, 0.25], ["Se", "4c", 0, 0.926, 0.25], ["S", "8f", 0, 0.371, 0.5689]], "relaxed_in": "r²SCAN+rVV10", "starting_structure": "a calculated one from the Open Quantum Materials Database"}, "ground_state": {"method": "r²SCAN+rVV10", "program": "dft", "energy_above_hull_meV_per_atom": 22}, "notes_on_the_results": {"notes": ["By their coarse meshes of k-points, the list's energies can be several meV off.", "Spins are opposed in all of the Gd–Gd pairs at 4.06 Å and in all at 5.28 Å. The spins form alternating (112) layers, 3.1 Å apart.", "This is the lowest state found from nine collinear starts. The list's distances and energies, per Gd, are from rougher runs with fewer k-points, on the structure relaxed from parallel spins. With the full k-points, and relaxed only where that promised a gain, this state lies 1.1 meV per Gd below parallel spins. Relaxing this order promised next to no gain, so its structure is the one to which the parallel start relaxed. The list leaves out further states, from −0.7 up."]}}